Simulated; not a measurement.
{"formula": "Mn3NiRh12", "space_group": "P4/mmm", "property": "Bader charges", "method": {"name": "r²SCAN, with Bader's analysis of the density", "program": "our DFT code", "known_error": "In our tests on over 100 crystals, our DFT code's and VASP's mean charges of an element differed by 0.01 e in the median, and by about 0.3 e at most, in perchlorates, where our DFT code's match a calculation with all the electrons."}, "notes": ["Sites are numbered by element in the order of the structure's list, and are given only where an element's atoms differ by 0.05 e or more.", "A Bader charge is not an oxidation state: in a salt it's usually smaller, and in an alloy it also counts how the atoms share the space.", "Our own script averages the atoms' charges, and gives any maximum of the density on a bond between two like atoms of a non-metal or metalloid to those atoms.", "Electrons between the atoms, as in an electride, count as an atom's unless the density has a maximum there.", "The remaining notes are on the crystal's structure and ground state.", "r²SCAN can give a metal moments that are too large, or that the real one lacks, and can choose the wrong order."], "structure": {"cell": {"a": 3.779, "c": 15.187}, "sites": [["Mn", "1a", 0, 0, 0], ["Mn", "2g", 0, 0, 0.2525], ["Ni", "1b", 0, 0, 0.5], ["Rh", "1c", 0.5, 0.5, 0], ["Rh", "1d", 0.5, 0.5, 0.5], ["Rh", "2h", 0.5, 0.5, 0.2514], ["Rh", "4i", 0, 0.5, 0.1261], ["Rh", "4i", 0, 0.5, 0.3782]], "relaxed_in": "r²SCAN", "starting_structure": "a calculated one from the Alexandria database"}, "values": {"mean_charges_e": {"Mn": 0.92, "Ni": 0.28, "Rh": -0.25}, "charges_of_unlike_sites_e": {"Rh1": -0.31, "Rh2": -0.09, "Rh3": -0.3, "Rh4": -0.3, "Rh5": -0.2}, "mean_basin_volumes_Å3": {"Mn": 9.8, "Ni": 10.4, "Rh": 14.8}}, "ground_state": {"method": "r²SCAN", "program": "our DFT code", "energy_above_hull_meV_per_atom": 21, "magnetic_order": "ferrimagnetic"}, "run_times": {"this_property": ["Our DFT code, r²SCAN single point with Bader charges (16 atoms, 972 k-points, spin-polarised): 1.9 min on 16 vCPUs (Intel Xeon)."]}}